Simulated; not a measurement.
{"formula": "Ca3MnAl3Si2", "space_group": "P-62m", "property": "Bader charges", "method": {"name": "r²SCAN, with Bader's analysis of the density", "program": "our DFT code", "known_error": "In our tests on over 100 crystals, our DFT code's and VASP's mean charges of an element differed by 0.01 e in the median, and by about 0.3 e at most, in perchlorates, where our DFT code's match a calculation with all the electrons."}, "notes": ["A Bader charge is not an oxidation state: in a salt it's usually smaller, and in an alloy it also counts how the atoms share the space.", "Our own script averages the atoms' charges, and gives any maximum of the density on a bond between two like atoms of a non-metal or metalloid to those atoms.", "Electrons between the atoms, as in an electride, count as an atom's unless the density has a maximum there.", "The remaining notes are on the crystal's structure and ground state.", "r²SCAN can give a metal moments that are too large, or that the real one lacks, and can choose the wrong order."], "structure": {"cell": {"a": 6.946, "c": 4.415}, "sites": [["Ca", "3f", 0.4276, 0, 0], ["Mn", "1a", 0, 0, 0], ["Al", "3g", 0.7575, 0, 0.5], ["Si", "2d", "1/3", "2/3", 0.5]], "relaxed_in": "r²SCAN", "starting_structure": "a calculated one from the Alexandria database"}, "values": {"mean_charges_e": {"Ca": 1.31, "Mn": -0.82, "Al": 0.4, "Si": -2.16}, "mean_basin_volumes_Å3": {"Ca": 13.6, "Mn": 23.6, "Al": 17.8, "Si": 33.4}}, "ground_state": {"method": "r²SCAN", "program": "our DFT code", "energy_above_hull_meV_per_atom": 66, "magnetic_order": "ferromagnetic"}, "run_times": {"this_property": ["Our DFT code, r²SCAN single point with Bader charges (9 atoms, 528 k-points, spin-polarised): 58 s on 4 vCPUs (AMD EPYC)."]}}